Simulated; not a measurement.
{"formula": "AgSO4·H2O", "space_group": "P-1", "property": "magnetic ordering temperature, exchange couplings and magnons", "method": {"name": "r²SCAN fit to collinear orders' energies, with a classical Monte Carlo", "program": "The DFT code and UppASD 6.0.2", "known_error": "Our tests had too few crystals with such spins to give its error."}, "notes": ["The couplings are from the energies of collinear orders, with the relaxed crystal held. 27 runs were made, in cells of up to 36 atoms. The k-meshes have 48 to 120 points.", "The magnons are from linear spin-wave theory without anisotropy.", "The Curie–Weiss temperature is much rougher than an ordering temperature, and can have the wrong sign where couplings compete.", "A coupling's neighbours are the number of such pairs that an atom of its first site has, on average.", "With the same couplings, quantum spins S would have mean-field and Curie–Weiss temperatures (S + 1)/S times as large as these classical ones.", "An element's sites are numbered as they come in the structure.", "The remaining notes are on the crystal's structure and ground state.", "r²SCAN can choose the wrong magnetic order, or give one to a crystal that really has none."], "caution": "The crystal's structure or ground state is in some doubt; see the notes after the results.", "values": {"neel_temperature_K": null, "mean_field_temperature_K": 27, "curie_weiss_temperature_K": -8.6, "model_keeps_the_order": true, "magnon_bandwidth_meV": 20, "fastest_magnon_speed_km_per_s": 7.5, "slowest_magnon_speed_km_per_s": 0.27, "mean_spins_with_what_they_induce_μB": {"Ag1": 1.0, "Ag2": 1.0}, "chief_couplings": [{"pair": "Ag1–Ag2", "distance_Å": 4.12, "neighbours": 2, "spins": "parallel", "J_meV": 1.07}, {"pair": "Ag1–Ag2", "distance_Å": 5.25, "neighbours": 2, "spins": "opposed", "J_meV": -2.92}, {"pair": "Ag1–Ag2", "distance_Å": 5.72, "neighbours": 2, "spins": "parallel", "J_meV": 0.18}, {"pair": "Ag1–Ag2", "distance_Å": 6.78, "neighbours": 2, "spins": "opposed", "J_meV": 0.06}, {"pair": "Ag1–Ag1", "distance_Å": 5.14, "neighbours": 2, "spins": "opposed", "J_meV": 1.09}, {"pair": "Ag1–Ag1", "distance_Å": 7.28, "neighbours": 2, "spins": "opposed", "J_meV": -0.03}, {"pair": "Ag1–Ag1", "distance_Å": 8.22, "neighbours": 2, "spins": "opposed", "J_meV": -0.03}, {"pair": "Ag1–Ag1", "distance_Å": 8.24, "neighbours": 2, "spins": "parallel", "J_meV": -0.05}, {"pair": "Ag2–Ag2", "distance_Å": 5.14, "neighbours": 2, "spins": "opposed", "J_meV": 0.04}, {"pair": "Ag2–Ag2", "distance_Å": 7.91, "neighbours": 2, "spins": "opposed", "J_meV": 0.04}, {"pair": "Ag2–Ag2", "distance_Å": 8.24, "neighbours": 2, "spins": "parallel", "J_meV": -0.05}]}, "structure": {"cell": {"a": 5.141, "b": 5.402, "c": 7.912, "alpha": 106.43, "beta": 105.08, "gamma": 92.77}, "sites": [["Ag", "1a", 0, 0, 0], ["Ag", "1f", 0.5, 0, 0.5], ["H", "2i", 0.0048, 0.2592, 0.6795], ["H", "2i", 0.2035, 0.6201, 0.2207], ["S", "2i", 0.3826, 0.6801, 0.7664], ["O", "2i", 0.1455, 0.7886, 0.275], ["O", "2i", 0.2695, 0.4261, 0.631], ["O", "2i", 0.2762, 0.7226, 0.9282], ["O", "2i", 0.3149, 0.3171, 0.1724], ["O", "2i", 0.3177, 0.8994, 0.6904]], "relaxed_in": "r²SCAN", "starting_structure": "a calculated one from the Open Quantum Materials Database"}, "ground_state": {"method": "r²SCAN", "program": "dft", "energy_above_hull_meV_per_atom": 0, "magnetic_order": "antiferromagnetic"}, "notes_on_the_results": {"notes": ["They are fitted to E = −Σ J e·e over pairs of unit vectors, so a positive J favours parallel spins. There are 16 couplings, out to 8.2 Å, which take in those of longer bonds. Of the couplings, 5 are too small to tell from none, and taken as none. The fit has no separate term for 4 bonds within that reach. The fit misses the energies by 0.02 meV per spin, where those energies span 8.2 meV per spin. Divalent silver is like divalent copper, for which KCuF₃ came out over four times too warm, and it has hardly been tested here.", "All of one atom's couplings add up to: Ag1 +6.04, Ag2 +7.94 meV. In such a sum each counts as positive where it favours this order. In the model, parallel spins lie 4.6 meV per spin above this order, with the structure held.", "In the model this order is stable against every small turn, so no spiral, canting or other order lies lower.", "In a classical Monte Carlo (UppASD) it orders at 12 K, against 27 K in mean field. In one direction the order has next to no stiffness, so the Monte Carlo's figure depends much on the shape of the sample that was simulated, and isn't given as a value.", "The remaining notes are on the crystal's structure and ground state.", "Without a U, the gap in r²SCAN of a compound with moments on an open d shell can be several times too narrow."]}, "run_times": {"this_property": ["r²SCAN single point, 27 runs (spin-polarised): from 11 s (18 atoms, 120 k-points) to 32 s (36 atoms, 60 k-points) on 16 vCPUs (AMD EPYC), summing to 8.8 min.", "UppASD, classical Heisenberg Monte Carlo temperature scan with the model's ground state and spin waves (4 spins and 30 couplings per cell, supercells of some thousands of spins): 15 s on 16 vCPUs (Intel Xeon).", "Together these used 2.4 vCPU-hours."]}}